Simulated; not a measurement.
{"material": "amorphous Sc₂Ti₂O₇ on monolayer MoS₂", "family": "amorphous insulators on monolayer channels", "design": {"channel": "MoS2", "host": "Ti", "guest": "Sc", "share": 0.5, "nitrogen": 0}, "what": "one periodic stack of amorphous Sc₂Ti₂O₇ and monolayer MoS₂, with two interfaces", "formula": "Mo12Sc22Ti22H8O81S24", "method": "A stack is periodic, with one perfect trigonal prismatic sheet of 12 formula units between the two faces of a film of the insulator. The film was melted and quenched alone by the learned potential PET-MAD, with every mass set to 25 u, and four hydrogens on each face, which extra anions balance (two H₂O in an oxide). Restraints kept it within 21 Å, the anions apart, and each hydrogen on an anion near its face. That potential, with D3's dispersion, laid the sheet on the film and set the stack's height. Then r²SCAN+rVV10 relaxed its atoms for up to about eight steps at Γ, and r²SCAN at one other k-point lined up the sheet and the film's middle by the potentials at their atoms. The insulator's edges are medians over 6 cells of the glass alone, which PET-MAD quenched and r²SCAN relaxed. They are from PBE0 with 1/ε∞ of exact exchange, in one snapshot of PET-MAD's zero-point and 300 K vibrations. The sheet is cut from the 2H crystal, as r²SCAN+rVV10 relaxes that. Its edges are the free sheet's in HSE06, each moved as spin–orbit coupling moves r²SCAN's. The code is our DFT code, but for the crystal, the spin–orbit shifts and the glass's ε∞, which are VASP's.", "check_against_measurements": {"summary": "This method failed its check, against 20 barriers for holes by photoemission on MoS₂ and WS₂ of one or more layers. A change of insulator was 1.31 eV off (root mean square), where 0.5 was allowed and predicting no change gives 1.28. The values were 1.0 eV off, and the worst, one each of TiO₂ and ZnO, 2.5 eV. Three changes of channel on silica were 0.95 eV off, against 0.57. Six conduction edges by internal photoemission were from 0.4 eV too low to 1.4 eV too high. These figures are from before hydrogen was tethered to the anions in the melt. The channel's gap, which the barrier for electrons subtracts, is unchecked, as are the density, the permittivity and the bonds.", "properties": {}}, "caveats": ["The barriers rest on the dipoles of the film's faces, which the potential and the assumed amount of hydrogen set, and the standard errors leave that out. The potential feels no long-range field, and nothing keeps a film unpolarised. So a stack's barriers are for the film's middle, between faces whose own can differ by 2 eV. An insulator that is grown on a sheet may meet it quite differently, and its screening of the sheet's gap isn't included.", "A stack has a gap if r²SCAN gives it over 0.3 eV at its one k-point. The others are averaged in, and the mean is unsound if they are the majority.", "By our own rule, a cell is partly crystallised if its cations' strongest Bragg peak is over half a perfect crystal's. Glassy ones have 0.15 to 0.4 of it, and some lie between.", "The hybrid's gaps of these glasses can miss those of real films by about 2 eV either way. Silica's is 9.9 eV against a measured 8.9 (Afanas'ev and Stesmans, 2000).", "The quick quench leaves defects in some films, such as molecules of water, or silicon with under four anions."], "against_photoemission": "This very pair wasn't compared. In the check's TiO₂ on monolayer MoS₂, the barrier for holes is within 0.1 eV of one group's measured value. In the check's TiO₂ on multilayer MoS₂, the barrier for holes is 2.49 eV above one group's measured value. Those two groups' measurements conflict by about 2.5 eV, once the calculated change with thickness is allowed for. This design may miss by another amount.", "this_stack": {"electron_barrier_ev": 1.283, "hole_barrier_ev": 1.715, "r2scan_gap_at_one_k_point_ev": 2.107}, "mean_of_all_stacks": {"electron_barrier_ev": 1.314, "hole_barrier_ev": 1.682, "percent_with_a_gap": 100.0}, "partly_crystallised": false, "strongest_bragg_peak_of_the_cations": 0.348, "closest_pair_across_without_hydrogen": {"atoms": "S–O", "angstrom": 2.94}, "hydrogens_on_no_anion": 0, "oxygens_with_two_or_more_hydrogens": 1, "quench_ps": 13.8, "structure_from_learned_potential": {"lattice_angstrom": [[11.0, 0.0, 0.0], [-5.5, 9.526, 0.0], [0.0, 0.0, 23.736]], "sites_fractional": [["Mo", 0.152, 0.6339, 0.0683], ["S", 0.8202, 0.3022, 0.0025], ["S", 0.817, 0.3025, 0.1338], ["Mo", 0.3185, 0.9689, 0.0679], ["S", 0.986, 0.6346, 0.0021], ["S", 0.9844, 0.6331, 0.1318], ["Mo", 0.1522, 0.1348, 0.0685], ["S", 0.8193, 0.8029, 0.002], ["S", 0.8185, 0.8028, 0.1331], ["Mo", 0.3189, 0.4681, 0.0691], ["S", 0.9862, 0.136, 0.0031], ["S", 0.9844, 0.1328, 0.1343], ["Mo", 0.4851, 0.8027, 0.067], ["S", 0.1504, 0.4644, 0.0051], ["S", 0.1525, 0.469, 0.1349], ["Mo", 0.4852, 0.3022, 0.0681], ["S", 0.1523, 0.9694, 0.0025], ["S", 0.1522, 0.9681, 0.1338], ["Mo", 0.652, 0.636, 0.0674], ["S", 0.3183, 0.302, 0.0031], ["S", 0.3191, 0.3014, 0.1341], ["Mo", 0.8192, 0.969, 0.0676], ["S", 0.4835, 0.6344, 0.0021], ["S", 0.4872, 0.6391, 0.1325], ["Mo", 0.6521, 0.1362, 0.0675], ["S", 0.3163, 0.8005, 0.0027], ["S", 0.3193, 0.8026, 0.1335], ["Mo", 0.8179, 0.4676, 0.0672], ["S", 0.4851, 0.1364, 0.0023], ["S", 0.4856, 0.1359, 0.1334], ["Mo", 0.9857, 0.8021, 0.0677], ["S", 0.6514, 0.4684, 0.0022], ["S", 0.6524, 0.4701, 0.1329], ["Mo", 0.9843, 0.3003, 0.0696], ["S", 0.6529, 0.9696, 0.0017], ["S", 0.6519, 0.9694, 0.1325], ["Sc", 0.9578, 0.5496, 0.485], ["Ti", 0.5078, 0.6719, 0.5397], ["O", 0.5641, 0.767, 0.8543], ["Ti", 0.5955, 0.9932, 0.5956], ["O", 0.2901, 0.0776, 0.8126], ["O", 0.782, 0.4591, 0.4256], ["Sc", 0.1014, 0.1308, 0.6545], ["Sc", 0.0685, 0.91, 0.5585], ["O", 0.9478, 0.2563, 0.3505], ["O", 0.9708, 0.7317, 0.4598], ["Ti", 0.4061, 0.233, 0.7691], ["O", 0.5493, 0.6681, 0.6184], ["Sc", 0.7568, 0.8554, 0.6814], ["O", 0.7005, 0.0774, 0.5303], ["O", 0.0687, 0.1395, 0.3989], ["O", 0.9437, 0.9481, 0.4896], ["Ti", 0.0541, 0.175, 0.32], ["O", 0.6734, 0.1754, 0.3564], ["O", 0.1978, 0.9938, 0.6295], ["O", 0.8606, 0.0155, 0.3088], ["O", 0.9839, 0.2255, 0.513], ["O", 0.2432, 0.9591, 0.5151], ["Ti", 0.7714, 0.386, 0.7999], ["O", 0.5158, 0.4155, 0.6785], ["O", 0.104, 0.0554, 0.278], ["O", 0.7589, 0.4474, 0.6534], ["O", 0.7876, 0.4908, 0.5357], ["O", 0.4654, 0.0753, 0.5972], ["Ti", 0.8509, 0.0324, 0.5372], ["O", 0.0219, 0.4304, 0.6079], ["O", 0.7403, 0.7106, 0.3268], ["O", 0.6932, 0.8454, 0.5076], ["O", 0.3009, 0.5259, 0.6852], ["O", 0.3195, 0.5257, 0.5629], ["O", 0.2634, 0.3047, 0.618], ["O", 0.2531, 0.7592, 0.6455], ["Sc", 0.1132, 0.6969, 0.3054], ["O", 0.0335, 0.503, 0.7196], ["O", 0.1628, 0.7021, 0.8096], ["O", 0.8086, 0.6965, 0.6633], ["Ti", 0.2789, 0.4835, 0.2941], ["O", 0.7594, 0.9698, 0.6112], ["O", 0.4532, 0.6946, 0.4601], ["O", 0.0325, 0.6848, 0.5817], ["O", 0.2232, 0.1777, 0.7273], ["Ti", 0.4031, 0.49, 0.6377], ["O", 0.0372, 0.8418, 0.3485], ["O", 0.5767, 0.2932, 0.8102], ["Ti", 0.8063, 0.7655, 0.4916], ["Sc", 0.5634, 0.9183, 0.4674], ["O", 0.1972, 0.5574, 0.8979], ["Ti", 0.8515, 0.6023, 0.5988], ["Ti", 0.2796, 0.2609, 0.4156], ["O", 0.4749, 0.1588, 0.7041], ["O", 0.9103, 0.5438, 0.3258], ["O", 0.9661, 0.9536, 0.6993], ["O", 0.1928, 0.5779, 0.2789], ["O", 0.7891, 0.5394, 0.7659], ["Sc", 0.2031, 0.8653, 0.4353], ["Sc", 0.1893, 0.6199, 0.5815], ["O", 0.1073, 0.3067, 0.2566], ["Sc", 0.6238, 0.0792, 0.7219], ["O", 0.77, 0.0914, 0.8506], ["Ti", 0.931, 0.3514, 0.6711], ["Sc", 0.487, 0.6043, 0.803], ["Sc", 0.2196, 0.6688, 0.725], ["O", 0.0013, 0.4214, 0.4321], ["O", 0.4744, 0.8398, 0.5533], ["Ti", 0.7546, 0.06, 0.3602], ["Ti", 0.9996, 0.2487, 0.4356], ["O", 0.5645, 0.5179, 0.8678], ["O", 0.9916, 0.0418, 0.811], ["Ti", 0.5823, 0.2786, 0.6386], ["O", 0.584, 0.5683, 0.522], ["O", 0.0184, 0.2501, 0.6934], ["O", 0.6152, 0.8849, 0.3786], ["O", 0.4689, 0.3422, 0.4099], ["Sc", 0.6173, 0.4284, 0.4787], ["O", 0.4197, 0.5257, 0.2445], ["Ti", 0.2283, 0.0175, 0.3173], ["Sc", 0.5748, 0.688, 0.3794], ["O", 0.7633, 0.0071, 0.7396], ["Sc", 0.4891, 0.147, 0.3947], ["Sc", 0.2497, 0.5882, 0.4294], ["O", 0.1783, 0.7013, 0.3885], ["O", 0.2705, 0.8989, 0.2909], ["O", 0.7997, 0.2611, 0.757], ["O", 0.4226, 0.9558, 0.43], ["O", 0.2541, 0.3098, 0.3387], ["O", 0.1704, 0.6368, 0.4997], ["O", 0.913, 0.4516, 0.8501], ["O", 0.4196, 0.1769, 0.3096], ["Sc", 0.8572, 0.6559, 0.3793], ["Sc", 0.1898, 0.3027, 0.5403], ["O", 0.239, 0.8909, 0.7319], ["Ti", 0.1034, 0.5172, 0.8328], ["O", 0.9865, 0.7496, 0.2443], ["O", 0.8089, 0.0907, 0.4338], ["O", 0.5152, 0.3134, 0.5749], ["Sc", 0.9123, 0.8583, 0.2882], ["Sc", 0.1061, 0.9827, 0.7562], ["O", 0.3698, 0.5774, 0.3596], ["O", 0.5346, 0.2055, 0.4793], ["O", 0.2115, 0.375, 0.4506], ["Sc", 0.2025, 0.3664, 0.7479], ["O", 0.626, 0.6755, 0.7383], ["O", 0.7008, 0.648, 0.4309], ["Ti", 0.3229, 0.9471, 0.6598], ["O", 0.2936, 0.2213, 0.5008], ["O", 0.4999, 0.9484, 0.7869], ["O", 0.7172, 0.2024, 0.6475], ["O", 0.284, 0.5653, 0.7867], ["O", 0.2671, 0.0653, 0.3975], ["Sc", 0.8528, 0.3749, 0.3676], ["Ti", 0.4004, 0.1415, 0.5315], ["O", 0.3885, 0.387, 0.7859], ["O", 0.4304, 0.9209, 0.8891], ["O", 0.0284, 0.0769, 0.5774], ["Ti", 0.5808, 0.9347, 0.8541], ["Ti", 0.8826, 0.1422, 0.7909], ["O", 0.0543, 0.3219, 0.8081], ["Sc", 0.3171, 0.9076, 0.8208], ["Ti", 0.6903, 0.5589, 0.7083], ["O", 0.5085, 0.9302, 0.6685], ["O", 0.8536, 0.7593, 0.5649], ["H", 0.1366, 0.2704, 0.2256], ["H", 0.9283, 0.6734, 0.2194], ["H", 0.4175, 0.2636, 0.3135], ["H", 0.4886, 0.4949, 0.2447], ["H", 0.2747, 0.6501, 0.9062], ["H", 0.5604, 0.4288, 0.8602], ["H", 0.0326, 0.0751, 0.8476], ["H", 0.6185, 0.5593, 0.9015]]}, "structure_after_r2scan": {"lattice_angstrom": [[11.0, 0.0, 0.0], [-5.5, 9.526, 0.0], [0.0, 0.0, 23.736]], "sites_fractional": [["Mo", 0.0752, 0.5809, 0.0646], ["S", 0.7422, 0.2486, 0.999], ["S", 0.7418, 0.2484, 0.131], ["Mo", 0.2416, 0.9148, 0.0651], ["S", 0.9087, 0.5816, 0.9988], ["S", 0.9083, 0.5798, 0.1297], ["Mo", 0.0753, 0.0817, 0.0651], ["S", 0.7419, 0.7481, 0.9997], ["S", 0.7434, 0.7489, 0.1318], ["Mo", 0.2408, 0.4156, 0.0648], ["S", 0.9089, 0.0819, 0.9995], ["S", 0.9092, 0.0822, 0.1313], ["Mo", 0.4077, 0.7485, 0.0642], ["S", 0.0734, 0.4134, 0.999], ["S", 0.0749, 0.4156, 0.1311], ["Mo", 0.4083, 0.2484, 0.0657], ["S", 0.0749, 0.9147, 0.9991], ["S", 0.0751, 0.9151, 0.1308], ["Mo", 0.5753, 0.5823, 0.066], ["S", 0.2419, 0.2487, 0.9993], ["S", 0.2418, 0.2493, 0.1308], ["Mo", 0.7429, 0.9153, 0.0656], ["S", 0.4099, 0.5812, 0.9994], ["S", 0.4067, 0.583, 0.13], ["Mo", 0.5753, 0.0824, 0.0651], ["S", 0.2406, 0.7486, 0.9988], ["S", 0.2412, 0.7476, 0.1308], ["Mo", 0.7416, 0.4146, 0.0648], ["S", 0.4081, 0.0827, 0.9997], ["S", 0.4081, 0.081, 0.1312], ["Mo", 0.9087, 0.7478, 0.0651], ["S", 0.5746, 0.4152, 0.9998], ["S", 0.5755, 0.4151, 0.1313], ["Mo", 0.9087, 0.2486, 0.0653], ["S", 0.5782, 0.9165, 0.9996], ["S", 0.5742, 0.9144, 0.1306], ["Sc", 0.97, 0.5581, 0.4875], ["Ti", 0.5005, 0.6502, 0.532], ["O", 0.563, 0.788, 0.852], ["Ti", 0.5965, 0.9735, 0.5972], ["O", 0.3268, 0.123, 0.8131], ["O", 0.8001, 0.4643, 0.4284], ["Sc", 0.131, 0.1606, 0.6537], ["Sc", 0.1007, 0.9351, 0.5605], ["O", 0.9632, 0.2588, 0.3513], ["O", 0.9896, 0.7405, 0.4571], ["Ti", 0.442, 0.2819, 0.7692], ["O", 0.5771, 0.6296, 0.6028], ["Sc", 0.7983, 0.8891, 0.6909], ["O", 0.7129, 0.0655, 0.5342], ["O", 0.0791, 0.136, 0.398], ["O", 0.964, 0.9585, 0.488], ["Ti", 0.0682, 0.177, 0.3185], ["O", 0.6876, 0.1812, 0.3557], ["O", 0.2344, 0.0269, 0.6296], ["O", 0.8726, 0.0177, 0.3073], ["O", 0.0056, 0.2195, 0.5136], ["O", 0.2753, 0.9661, 0.5202], ["Ti", 0.8015, 0.4191, 0.8082], ["O", 0.5474, 0.4188, 0.6927], ["O", 0.113, 0.052, 0.2784], ["O", 0.7812, 0.4824, 0.6502], ["O", 0.7966, 0.5483, 0.5318], ["O", 0.498, 0.086, 0.5996], ["Ti", 0.8633, 0.0215, 0.5426], ["O", 0.0406, 0.4732, 0.5971], ["O", 0.7487, 0.7072, 0.3276], ["O", 0.7047, 0.8332, 0.5087], ["O", 0.3589, 0.5321, 0.6856], ["O", 0.312, 0.5437, 0.5566], ["O", 0.2945, 0.3163, 0.6098], ["O", 0.2774, 0.7915, 0.6494], ["Sc", 0.1241, 0.6914, 0.3029], ["O", 0.0545, 0.5312, 0.7133], ["O", 0.188, 0.7341, 0.8174], ["O", 0.8509, 0.7316, 0.6681], ["Ti", 0.2979, 0.482, 0.2937], ["O", 0.7648, 0.962, 0.6169], ["O", 0.4672, 0.7053, 0.4564], ["O", 0.0555, 0.7188, 0.5804], ["O", 0.2583, 0.218, 0.7255], ["Ti", 0.4449, 0.4765, 0.6393], ["O", 0.0413, 0.8364, 0.3453], ["O", 0.6062, 0.3411, 0.813], ["Ti", 0.8418, 0.7749, 0.4912], ["Sc", 0.5965, 0.9261, 0.4636], ["O", 0.2417, 0.5649, 0.8994], ["Ti", 0.8746, 0.6419, 0.5994], ["Ti", 0.2868, 0.2479, 0.4157], ["O", 0.5018, 0.1723, 0.7054], ["O", 0.9239, 0.543, 0.3278], ["O", 0.0028, 0.9915, 0.7047], ["O", 0.2047, 0.5709, 0.2793], ["O", 0.8369, 0.5709, 0.7661], ["Sc", 0.2334, 0.8588, 0.4415], ["Sc", 0.2302, 0.671, 0.5761], ["O", 0.1271, 0.3049, 0.254], ["Sc", 0.6583, 0.1066, 0.7256], ["O", 0.7923, 0.1089, 0.8623], ["Ti", 0.9665, 0.3884, 0.6613], ["Sc", 0.5041, 0.6357, 0.796], ["Sc", 0.2226, 0.7089, 0.7296], ["O", 0.0177, 0.4251, 0.4369], ["O", 0.4692, 0.8211, 0.5596], ["Ti", 0.7693, 0.066, 0.3575], ["Ti", 0.0118, 0.2462, 0.4373], ["O", 0.6035, 0.5741, 0.8624], ["O", 0.0333, 0.0885, 0.8177], ["Ti", 0.6145, 0.2957, 0.6431], ["O", 0.4882, 0.4931, 0.5061], ["O", 0.0582, 0.2918, 0.6833], ["O", 0.6355, 0.8887, 0.3778], ["O", 0.4773, 0.332, 0.4057], ["Sc", 0.6236, 0.4377, 0.4744], ["O", 0.4493, 0.5307, 0.2479], ["Ti", 0.2312, 0.0059, 0.3187], ["Sc", 0.587, 0.6887, 0.3808], ["O", 0.7999, 0.0403, 0.748], ["Sc", 0.5005, 0.1485, 0.3937], ["Sc", 0.2609, 0.5889, 0.4265], ["O", 0.2007, 0.7068, 0.3843], ["O", 0.2737, 0.8928, 0.2869], ["O", 0.8152, 0.2804, 0.7714], ["O", 0.4495, 0.9633, 0.4321], ["O", 0.2648, 0.3078, 0.3382], ["O", 0.1894, 0.6728, 0.4932], ["O", 0.9475, 0.483, 0.8566], ["O", 0.4242, 0.1665, 0.3098], ["Sc", 0.869, 0.6561, 0.3789], ["Sc", 0.2292, 0.3356, 0.5324], ["O", 0.2602, 0.9224, 0.7367], ["Ti", 0.1385, 0.5487, 0.8379], ["O", 0.9828, 0.7372, 0.2417], ["O", 0.8167, 0.096, 0.4332], ["O", 0.5367, 0.3248, 0.5816], ["Sc", 0.9202, 0.8565, 0.2867], ["Sc", 0.1444, 0.0313, 0.7617], ["O", 0.3838, 0.5758, 0.3594], ["O", 0.5518, 0.2168, 0.4816], ["O", 0.2251, 0.3741, 0.4463], ["Sc", 0.2229, 0.3967, 0.7454], ["O", 0.6614, 0.7016, 0.7382], ["O", 0.7104, 0.6474, 0.4356], ["Ti", 0.3545, 0.981, 0.6639], ["O", 0.2994, 0.2103, 0.4992], ["O", 0.5282, 0.9905, 0.7921], ["O", 0.759, 0.2446, 0.6555], ["O", 0.2972, 0.5982, 0.781], ["O", 0.2758, 0.0538, 0.3993], ["Sc", 0.869, 0.3767, 0.3709], ["Ti", 0.4233, 0.1529, 0.535], ["O", 0.4046, 0.4208, 0.7899], ["O", 0.451, 0.9535, 0.8934], ["O", 0.0327, 0.073, 0.5843], ["Ti", 0.5982, 0.9615, 0.8588], ["Ti", 0.905, 0.1722, 0.803], ["O", 0.077, 0.354, 0.8081], ["Sc", 0.343, 0.9468, 0.8254], ["Ti", 0.7332, 0.5863, 0.7114], ["O", 0.5417, 0.9492, 0.6743], ["O", 0.8801, 0.7997, 0.5685], ["H", 0.1604, 0.2656, 0.2254], ["H", 0.9144, 0.6495, 0.2248], ["H", 0.4243, 0.2548, 0.3103], ["H", 0.5414, 0.5511, 0.26], ["H", 0.3363, 0.6457, 0.9012], ["H", 0.5851, 0.478, 0.8643], ["H", 0.0905, 0.1372, 0.8502], ["H", 0.6278, 0.6159, 0.8995]]}, "definitions": "The barrier for holes is the channel's valence edge less the insulator's, and that for electrons is the insulator's conduction edge less the channel's. By our own rule, the glass's valence edge passes over one filled level for every 20 anions, which in oxides usually puts it 0.2 to 0.7 eV under the highest, and with nitrogen can put it further. Its conduction edge passes over up to as many empty levels that are spread over fewer than ten atoms.", "run_times": ["r²SCAN and HSE06 on the channel in our DFT code, 2 runs (3 to 12 atoms): 8 to 30 s each on 16 vCPUs (AMD EPYC, Intel Xeon).", "melt, quench and vibrations of the glass with PET-MAD, 6 runs (110 atoms): 2,311 to 3,301 s each on 4 vCPUs (AMD EPYC).", "r²SCAN relaxation of the glass in our DFT code, 6 runs (110 atoms): 186 to 826 s each on 16 vCPUs (AMD EPYC, Intel Xeon).", "levels of the glass in our DFT code, once with HSE06 and twice with dielectric-dependent PBE0, 6 runs (110 atoms): 238 to 871 s each on 16 vCPUs (AMD EPYC, Intel Xeon).", "melt and quench of the film with PET-MAD, 16 runs (133 atoms): 945 to 2,440 s each on 4 vCPUs (AMD EPYC, Intel Xeon).", "relaxation of the sheet on the film with PET-MAD and D3, 16 runs (169 atoms): 344 to 1,598 s each on 4 vCPUs (AMD EPYC, Intel Xeon).", "r²SCAN+rVV10 relaxation of the stack in our DFT code, 16 runs (169 atoms): 71 to 302 s each on 16 vCPUs (AMD EPYC, Intel Xeon)."]}